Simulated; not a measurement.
{"formula": "LaSc3Ga4", "space_group": "Pmma", "property": "Bader charges", "method": {"name": "r²SCAN, with Bader's analysis of the density", "program": "our DFT code", "known_error": "In our tests on over 100 crystals, our DFT code's and VASP's mean charges of an element differed by 0.01 e in the median, and by about 0.3 e at most, in perchlorates, where our DFT code's match a calculation with all the electrons."}, "notes": ["A Bader charge is not an oxidation state: in a salt it's usually smaller, and in an alloy it also counts how the atoms share the space.", "Our own script averages the atoms' charges, and gives any maximum of the density on a bond between two like atoms of a non-metal or metalloid to those atoms.", "Electrons between the atoms, as in an electride, count as an atom's unless the density has a maximum there."], "values": {"mean_charges_e": {"La": 1.07, "Sc": 1.37, "Ga": -1.3}, "mean_basin_volumes_Å3": {"La": 23.3, "Sc": 12.9, "Ga": 25.9}}, "structure": {"cell": {"a": 9.786, "b": 6.648, "c": 5.097}, "sites": [["La", "2a", 0, 0, 0], ["Sc", "2b", 0, 0.5, 0], ["Sc", "2e", 0.25, 0, 0.4404], ["Sc", "2f", 0.25, 0.5, 0.3923], ["Ga", "4h", 0, 0.2833, 0.5], ["Ga", "4k", 0.25, 0.284, 0.8894]], "relaxed_in": "r²SCAN", "starting_structure": "a calculated one from the Alexandria database"}, "ground_state": {"method": "r²SCAN", "program": "our DFT code", "energy_above_hull_meV_per_atom": 126, "magnetic_order": "none"}, "run_times": {"this_property": ["Our DFT code, r²SCAN single point with Bader charges (16 atoms, 280 k-points): 25 s on 16 vCPUs (Intel Xeon)."]}}